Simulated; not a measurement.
{"formula": "Tl3IBr4", "space_group": "Pmmn", "property": "orbital make-up of the electronic states", "method": {"name": "r²SCAN+rVV10, with Löwdin's projections of the states", "program": "our DFT code", "known_error": "In our tests on 61 crystals, our DFT code and VASP agreed within 0.05 eV on a centre and 1 point on a share nine times in ten, but another choice of orbitals often changes a share by 10 to 60% of itself, and typically moves a centre by 0.1 eV, or by 0.3 for an early metal's d and 0.7 for a metal's p."}, "notes": ["Our DFT code projects the states on free atoms' orbitals, made orthogonal by Löwdin's method, and our own script averages over energy, so counts and shares are approximate.", "A shell's centre is the mean energy of the middle 80% of its filled states, over all its element's atoms, and its marks are the means around their 10% and 90% points. Its count includes its share of the bonds, so a formally empty shell has one too.", "Energies are from the valence-band top, and states are counted down to −17 eV. A shell may have gaps between its marks, so its centre is a mean and needn't be a level. Weight in a distant band can pull a mark far out, and the centre too.", "The shares of the highest filled and the lowest empty state are means over any states that are degenerate with them. Those within 0.3 eV can differ, since a flatter band nearby can outweigh that state.", "The rest of the states lies in shells that aren't named, such as most elements' outer s, or in no orbital, as between the atoms.", "These states are calculated without spin–orbit coupling, which would split Br 4p, I 5p and Tl 6p."], "caution": "The crystal's structure or ground state is in some doubt; see the notes after the results.", "structure": {"origin_choice": 2, "cell": {"a": 6.488, "b": 8.747, "c": 11.789}, "sites": [["Tl", "2a", 0.25, 0.25, 0.1133], ["Tl", "4e", 0.25, 0.0037, 0.6746], ["I", "2b", 0.25, 0.75, 0.3846], ["Br", "2a", 0.25, 0.25, 0.8574], ["Br", "2b", 0.25, 0.75, 0.8576], ["Br", "4e", 0.25, 0.0611, 0.3779]], "relaxed_in": "r²SCAN+rVV10", "starting_structure": "a calculated one from the Alexandria database"}, "values": {"filled_shells": {"Tl 6s": {"electrons_per_atom": 2.0, "centre_eV": -3.88, "lower_mark_eV": -5.2, "upper_mark_eV": -0.6}, "Tl 6p": {"electrons_per_atom": 0.8, "centre_eV": null, "lower_mark_eV": null, "upper_mark_eV": -0.9}, "I 5p": {"electrons_per_atom": 4.8, "centre_eV": -2.36, "lower_mark_eV": -5.2, "upper_mark_eV": -1.0}, "Br 4p": {"electrons_per_atom": 5.3, "centre_eV": -1.99, "lower_mark_eV": -4.4, "upper_mark_eV": -0.7}}, "shares_within_0.3_eV_of_the_valence_band_top_percent": {"Br 4p": 66, "Tl 6s": 28, "Tl 6p": 5, "I 5p": 1, "the rest": 1}, "shares_within_0.3_eV_of_the_conduction_band_bottom_percent": {"I 5p": 52, "Br 4p": 38, "Tl 6p": 2, "Tl 6s": 1, "the rest": 6}, "shares_of_the_highest_filled_state_percent": {"Br 4p": 66, "Tl 6s": 30, "Tl 6p": 2, "I 5p": 1, "the rest": 1}, "shares_of_the_lowest_empty_state_percent": {"I 5p": 53, "Br 4p": 36, "Tl 6p": 4, "Tl 6s": 1, "the rest": 7}}, "ground_state": {"method": "r²SCAN+rVV10", "program": "our DFT code", "energy_above_hull_meV_per_atom": 122, "magnetic_order": "none"}, "notes_on_the_results": {"notes": ["Part of Tl 6p lies far down, among the s bands, which pull its lower mark down to −14.3 eV, and can pull its centre too, which comes out at −4.02 eV, so neither is given as a value.", "The remaining notes are on the crystal's structure and ground state.", "At its size, the gap in r²SCAN+rVV10 is typically 20 to 40% too narrow, by our tests, and can be under half the real one."]}, "run_times": {"this_property": ["Our DFT code, r²SCAN+rVV10 single point with density of states (16 atoms, 36 k-points, 315-point k-mesh for the density of states): 41 s on 16 vCPUs (Intel Xeon)."]}}